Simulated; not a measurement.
{"material": "amorphous Ga₀.₈Al₀.₂O₁.₀₉N₀.₂₇ on 4H-SiC", "family": "amorphous insulators on GaN and silicon carbide", "design": {"channel": "4H-SiC", "host": "Ga", "guest": "Al", "share": 0.2, "nitrogen": 0.2}, "what": "one cell of amorphous Ga₀.₈Al₀.₂O₁.₀₉N₀.₂₇", "formula": "Al11Ga44N15O60", "method": "Quenched from the melt with the learned potential PET-MAD, which also gave the vibrations, and relaxed with its cell in r²SCAN (our DFT code). The gap with vibrations is from one snapshot, so its difference from the gap at rest is noisy. A gap is at Γ. It passes over one filled level for every 20 anions, and up to as many empty ones that are spread over fewer than ten atoms. The optical permittivity is from r²SCAN in VASP.", "check_against_measurements": {"summary": "Barriers for holes were compared with 18 photoemission values from three groups, mostly of simple oxides on GaN. A change of insulator within one group's values was 0.63 eV off, against 1.03 eV for predicting no change, but among the metal oxides alone it was hardly better than predicting no change. Barriers for electrons failed the same check (1.6 eV off, no better than no change), and oxynitrides, the interface's own dipole and the other properties are unchecked.", "properties": {"barrier for holes": {"bar": "missed, with an error in a change of 0.63 eV, where 0.5 was allowed and predicting no change gives 1.03", "least_change_taken_as_resolved": "0.65 eV"}}, "failed": {"barrier for electrons": "an error in a change of 1.63 eV, against a bar of 0.50 and 1.60 for predicting no change"}}, "known_limit": "Against 12 measured cases on GaN and SiC, ten of this method's conduction edges were within about 0.8 eV, as often high as low. MgO's was about 3 eV too low, and that of an oxide of Al and Ti 1.5 eV too high. So a change in the barrier for electrons between insulators was no better than predicting none.", "caveats": ["By our own rule, a cell is partly crystallised if its cations' strongest Bragg peak is over half a perfect crystal's. Glassy ones have 0.15 to 0.4 of it, and some lie between.", "The hybrid's gaps of these glasses can miss those of real films by about 2 eV either way. Silica's is 9.9 eV against a measured 8.9 (Afanas'ev and Stesmans, 2000), and MgO's barriers on GaN are 2.3 eV for holes and 0.1 for electrons, against a measured 1.2 and 2.8 (Supardan and colleagues, 2019)."], "quench_ps": 14.1, "partly_crystallised": false, "density_g_cm3": 4.735, "optical_permittivity_zz": 3.71, "gap_ev": {"r2scan": 2.384, "hse06": 3.477, "dielectric_dependent_pbe0": 4.404, "dielectric_dependent_pbe0_with_vibrations": 4.228}, "cations": {"Al": {"anions_around": 4.273, "median_bond_angstrom": 1.796}, "Ga": {"anions_around": 4.318, "median_bond_angstrom": 1.904}}, "largest_force_left_ev_angstrom": 0.035, "structure_from_learned_potential": {"lattice_angstrom": [[11.697, 0.0, 0.0], [0.0, 11.697, 0.0], [0.0, 0.0, 11.697]], "sites_fractional": [["Ga", 0.197, 0.4552, 0.1901], ["O", 0.8174, 0.2809, 0.5907], ["O", 0.7246, 0.0901, 0.1996], ["Al", 0.3681, 0.8251, 0.3509], ["Ga", 0.4644, 1.0, 0.7483], ["Ga", 0.8007, 0.4844, 0.0342], ["O", 0.226, 0.1578, 0.4879], ["O", 0.8828, 0.9608, 0.3105], ["Ga", 0.1367, 0.9491, 0.3809], ["O", 0.9936, 0.6228, 0.3725], ["O", 0.1614, 0.3586, 0.3251], ["Ga", 0.3476, 0.0524, 0.5357], ["N", 0.6479, 0.0056, 0.9481], ["N", 0.871, 0.8152, 0.5484], ["Ga", 0.7702, 0.7408, 0.0736], ["O", 0.6437, 0.1223, 0.6378], ["O", 0.2829, 0.7524, 0.2501], ["N", 0.9408, 0.435, 0.7317], ["Ga", 0.5246, 0.2435, 0.6656], ["O", 0.8603, 0.0363, 0.6169], ["N", 0.4729, 0.9473, 0.5958], ["N", 0.8755, 0.6187, 0.0975], ["Ga", 0.682, 0.1516, 0.8934], ["N", 0.4231, 0.0807, 0.8808], ["Ga", 0.6481, 0.4751, 0.2785], ["Ga", 0.3482, 0.6488, 0.1458], ["O", 0.5008, 0.478, 0.9252], ["Ga", 0.7399, 0.7522, 0.6264], ["O", 0.1128, 0.7972, 0.4135], ["O", 0.2883, 0.0192, 0.0768], ["Al", 0.4191, 0.0523, 0.2824], ["O", 0.2984, 0.1543, 0.2631], ["Ga", 0.7963, 0.5114, 0.7382], ["Ga", 0.8914, 0.906, 0.6989], ["Ga", 0.6154, 0.3753, 0.9136], ["Ga", 0.0822, 0.4715, 0.8114], ["N", 0.3475, 0.498, 0.2008], ["Ga", 0.5874, 0.0312, 0.5143], ["Al", 0.3468, 0.4879, 0.9145], ["O", 0.532, 0.5152, 0.3928], ["Ga", 0.2797, 0.6565, 0.5457], ["Al", 0.2003, 0.0977, 0.1621], ["Ga", 0.3729, 0.4972, 0.3587], ["O", 0.6954, 0.4961, 0.6059], ["Ga", 0.996, 0.311, 0.1318], ["O", 0.2631, 0.8803, 0.8682], ["O", 0.401, 0.538, 0.5894], ["O", 0.241, 0.4989, 0.7983], ["Al", 0.1284, 0.4461, 0.451], ["O", 0.1735, 0.398, 0.587], ["O", 0.8795, 0.3406, 0.0292], ["N", 0.2982, 0.7484, 0.6727], ["O", 0.3693, 0.3423, 0.4113], ["Ga", 0.5538, 0.5604, 0.5443], ["N", 0.4808, 0.112, 0.4177], ["Al", 0.5436, 0.8257, 0.1601], ["Ga", 0.6198, 0.2027, 0.1648], ["Ga", 0.8751, 0.9614, 0.4711], ["Ga", 0.1502, 0.6744, 0.3142], ["Ga", 0.5086, 0.2691, 0.3984], ["Al", 0.1667, 0.2798, 0.9714], ["Al", 0.2569, 0.2493, 0.373], ["O", 0.7525, 0.3673, 0.3828], ["O", 0.6449, 0.7085, 0.9702], ["Ga", 0.974, 0.8979, 0.9624], ["Ga", 0.2683, 0.0263, 0.9251], ["O", 0.8179, 0.1875, 0.8162], ["O", 0.4972, 0.0997, 0.1557], ["O", 0.6447, 0.2507, 0.0169], ["N", 0.7558, 0.4453, 0.8796], ["O", 0.654, 0.4921, 0.109], ["Ga", 0.8941, 0.3273, 0.8657], ["O", 0.9883, 0.3857, 0.4681], ["O", 0.0626, 0.8025, 0.0436], ["O", 0.7331, 0.8737, 0.7334], ["Ga", 0.1114, 0.1011, 0.5871], ["Ga", 0.0306, 0.6537, 0.0466], ["Al", 0.7172, 0.3686, 0.5266], ["Ga", 0.9003, 0.3304, 0.3482], ["O", 0.8283, 0.6646, 0.7318], ["O", 0.5904, 0.7049, 0.6023], ["O", 0.4645, 0.8698, 0.0376], ["O", 0.744, 0.5924, 0.3153], ["Ga", 0.4929, 0.0255, 0.015], ["O", 0.5031, 0.8412, 0.8095], ["O", 0.8191, 0.8362, 0.9519], ["Al", 0.7333, 0.962, 0.2825], ["O", 0.0353, 0.6058, 0.8879], ["Ga", 0.3039, 0.4351, 0.6621], ["O", 0.4007, 0.1427, 0.6676], ["O", 0.1199, 0.6021, 0.1735], ["Ga", 0.7643, 0.9827, 0.0599], ["O", 0.298, 0.9561, 0.3923], ["O", 0.9382, 0.4302, 0.2338], ["O", 0.0603, 0.6609, 0.6285], ["Ga", 0.3881, 0.7866, 0.9153], ["O", 0.1052, 0.0158, 0.2435], ["Ga", 0.6607, 0.8484, 0.8752], ["O", 0.1133, 0.1925, 0.0873], ["N", 0.699, 0.8596, 0.1652], ["Ga", 0.4475, 0.7919, 0.618], ["O", 0.4742, 0.9027, 0.2741], ["N", 0.0183, 0.8609, 0.7902], ["Ga", 0.98, 0.333, 0.6169], ["O", 0.1194, 0.3993, 0.0708], ["O", 0.2076, 0.1613, 0.872], ["N", 0.3683, 0.64, 0.9822], ["O", 0.2153, 0.9933, 0.6409], ["O", 0.947, 0.2109, 0.2536], ["N", 0.2266, 0.5688, 0.4206], ["O", 0.4058, 0.343, 0.7354], ["O", 0.4048, 0.7369, 0.4636], ["O", 0.3087, 0.3407, 0.9487], ["Ga", 0.1899, 0.8572, 0.7238], ["Ga", 0.8872, 0.5795, 0.2616], ["O", 0.0588, 0.3293, 0.8782], ["Ga", 0.5438, 0.5974, 0.0306], ["Ga", 0.9924, 0.7208, 0.4999], ["O", 0.5763, 0.3183, 0.2625], ["Al", 0.7914, 0.1565, 0.6679], ["O", 0.0252, 0.1956, 0.6651], ["O", 0.5941, 0.2571, 0.8078], ["O", 0.5093, 0.6802, 0.1707], ["Ga", 0.9556, 0.0563, 0.2018], ["O", 0.705, 0.9711, 0.4307], ["O", 0.5742, 0.3205, 0.5358], ["Ga", 0.9871, 0.6975, 0.7643], ["N", 0.9175, 0.0243, 0.0504], ["Ga", 0.3524, 0.2249, 0.8319], ["O", 0.0327, 0.0127, 0.4794]]}, "structure_after_r2scan": {"lattice_angstrom": [[11.593, 0.096, -0.001], [0.096, 11.899, -0.042], [-0.001, -0.042, 11.529]], "sites_fractional": [["Ga", 0.1998, 0.4568, 0.1877], ["O", 0.8162, 0.2792, 0.5874], ["O", 0.726, 0.0878, 0.1986], ["Al", 0.3708, 0.8293, 0.3527], ["Ga", 0.4665, 0.0045, 0.7473], ["Ga", 0.8033, 0.4823, 0.0379], ["O", 0.2213, 0.163, 0.492], ["O", 0.8845, 0.9597, 0.3077], ["Ga", 0.132, 0.943, 0.3756], ["O", 0.0007, 0.5934, 0.3915], ["O", 0.1588, 0.3695, 0.3233], ["Ga", 0.3463, 0.0556, 0.5349], ["N", 0.65, 0.0055, 0.943], ["N", 0.8722, 0.8117, 0.5463], ["Ga", 0.7718, 0.7387, 0.0732], ["O", 0.6469, 0.1232, 0.6385], ["O", 0.2883, 0.7553, 0.2489], ["N", 0.9391, 0.4343, 0.7295], ["Ga", 0.5249, 0.2437, 0.6645], ["O", 0.86, 0.0305, 0.6183], ["N", 0.4736, 0.9493, 0.5949], ["N", 0.8757, 0.6166, 0.1025], ["Ga", 0.6823, 0.1512, 0.892], ["N", 0.4239, 0.0816, 0.882], ["Ga", 0.649, 0.4761, 0.2812], ["Ga", 0.3545, 0.6486, 0.1452], ["O", 0.5026, 0.4774, 0.9248], ["Ga", 0.7414, 0.7492, 0.6241], ["O", 0.0959, 0.7933, 0.3966], ["O", 0.2893, 0.0225, 0.0818], ["Al", 0.4177, 0.0554, 0.2803], ["O", 0.2952, 0.1598, 0.2684], ["Ga", 0.7953, 0.5122, 0.7393], ["Ga", 0.8908, 0.9015, 0.6988], ["Ga", 0.6173, 0.3731, 0.917], ["Ga", 0.0802, 0.4714, 0.8101], ["N", 0.3502, 0.501, 0.1996], ["Ga", 0.5881, 0.0331, 0.5154], ["Al", 0.3483, 0.488, 0.9121], ["O", 0.5314, 0.5159, 0.394], ["Ga", 0.2847, 0.6588, 0.5514], ["Al", 0.1991, 0.1029, 0.1655], ["Ga", 0.3716, 0.4961, 0.3609], ["O", 0.6924, 0.4935, 0.608], ["Ga", 0.9984, 0.3114, 0.1323], ["O", 0.2613, 0.886, 0.8736], ["O", 0.4008, 0.5401, 0.5951], ["O", 0.2394, 0.4997, 0.7973], ["Al", 0.1095, 0.4662, 0.4446], ["O", 0.1626, 0.4086, 0.5821], ["O", 0.8816, 0.3398, 0.0282], ["N", 0.3005, 0.7533, 0.6784], ["O", 0.366, 0.3445, 0.4144], ["Ga", 0.5532, 0.5622, 0.5471], ["N", 0.478, 0.1123, 0.4185], ["Al", 0.5442, 0.8264, 0.1599], ["Ga", 0.6203, 0.2015, 0.1658], ["Ga", 0.8753, 0.9561, 0.4702], ["Ga", 0.1629, 0.6751, 0.3127], ["Ga", 0.5044, 0.2668, 0.3973], ["Al", 0.1691, 0.2836, 0.9697], ["Al", 0.2492, 0.2575, 0.3785], ["O", 0.7468, 0.3691, 0.3806], ["O", 0.6483, 0.7064, 0.9661], ["Ga", 0.9781, 0.8935, 0.9621], ["Ga", 0.2702, 0.031, 0.9273], ["O", 0.8183, 0.19, 0.816], ["O", 0.4978, 0.1007, 0.1548], ["O", 0.6499, 0.2499, 0.0185], ["N", 0.7555, 0.4455, 0.881], ["O", 0.6549, 0.4918, 0.1121], ["Ga", 0.8942, 0.3281, 0.863], ["O", 0.9846, 0.3771, 0.4642], ["O", 0.0623, 0.7974, 0.0482], ["O", 0.7328, 0.8696, 0.7311], ["Ga", 0.1087, 0.0987, 0.5881], ["Ga", 0.0292, 0.6521, 0.0493], ["Al", 0.7143, 0.3676, 0.5273], ["Ga", 0.8943, 0.3251, 0.3469], ["O", 0.8311, 0.6617, 0.7293], ["O", 0.5916, 0.7041, 0.603], ["O", 0.467, 0.8704, 0.035], ["O", 0.7465, 0.591, 0.3232], ["Ga", 0.4962, 0.0233, 0.0146], ["O", 0.5027, 0.8401, 0.8065], ["O", 0.8212, 0.8329, 0.9516], ["Al", 0.7335, 0.9618, 0.2807], ["O", 0.0332, 0.6039, 0.8897], ["Ga", 0.2987, 0.4355, 0.6564], ["O", 0.4015, 0.1446, 0.6675], ["O", 0.1173, 0.6008, 0.1785], ["Ga", 0.7669, 0.978, 0.0551], ["O", 0.2924, 0.9546, 0.3943], ["O", 0.9313, 0.4253, 0.2327], ["O", 0.0667, 0.6608, 0.6294], ["Ga", 0.3859, 0.7868, 0.9124], ["O", 0.1037, 0.0196, 0.2424], ["Ga", 0.66, 0.8468, 0.8735], ["O", 0.1154, 0.1981, 0.0872], ["N", 0.7004, 0.8597, 0.1632], ["Ga", 0.4507, 0.797, 0.6237], ["O", 0.4739, 0.9062, 0.274], ["N", 0.0196, 0.8568, 0.7903], ["Ga", 0.9851, 0.3328, 0.6151], ["O", 0.1191, 0.4021, 0.0686], ["O", 0.21, 0.1644, 0.8726], ["N", 0.3712, 0.6412, 0.979], ["O", 0.2161, 0.9961, 0.6456], ["O", 0.9447, 0.2089, 0.2518], ["N", 0.2311, 0.5733, 0.4237], ["O", 0.4013, 0.343, 0.7296], ["O", 0.4052, 0.7416, 0.4664], ["O", 0.3115, 0.3426, 0.9479], ["Ga", 0.1896, 0.861, 0.7272], ["Ga", 0.8903, 0.5728, 0.2682], ["O", 0.0614, 0.3302, 0.8734], ["Ga", 0.5471, 0.5986, 0.026], ["Ga", 0.9938, 0.7143, 0.4997], ["O", 0.5719, 0.3161, 0.2616], ["Al", 0.7991, 0.1566, 0.6654], ["O", 0.0154, 0.1924, 0.6626], ["O", 0.5883, 0.2567, 0.8114], ["O", 0.5142, 0.6829, 0.1693], ["Ga", 0.9523, 0.0575, 0.1987], ["O", 0.7053, 0.9696, 0.4305], ["O", 0.5725, 0.3187, 0.5344], ["Ga", 0.9899, 0.6962, 0.7656], ["N", 0.92, 0.0211, 0.0453], ["Ga", 0.3551, 0.2259, 0.8302], ["O", 0.0337, 0.0049, 0.4824]]}, "run_times": ["r²SCAN and HSE06 on the channel's crystal in our DFT code (8 atoms): 8 s on 16 vCPUs (Intel Xeon).", "melt, quench and vibrations of the glass with PET-MAD, 6 runs (130 atoms): 993 to 3,132 s each on 4 vCPUs (AMD EPYC, Intel Xeon).", "r²SCAN relaxation of the glass in our DFT code, 6 runs (130 atoms): 230 to 452 s each on 16 vCPUs (Intel Xeon).", "levels of the glass in our DFT code, once with HSE06 and twice with dielectric-dependent PBE0, 6 runs (130 atoms): 553 to 973 s each on 16 vCPUs (AMD EPYC, Intel Xeon).", "melt and quench of the insulator on the channel with PET-MAD, 10 runs (297 atoms): 1,329 to 4,866 s each on 16 vCPUs (AMD EPYC).", "r²SCAN relaxation of the stack in our DFT code, 10 runs (393 atoms): 196 to 638 s each on 16 vCPUs (Intel Xeon)."]}